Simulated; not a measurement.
{"formula": "CsSbF4", "space_group": "Pbam", "property": "point defect", "of": {"defect": "Ba on Cs's site", "site": ["Cs", "4h", 0.1384, 0.7624, 0.5]}, "method": {"name": "r²SCAN supercell at one k-point, searched from several starting structures in PBEsol, relaxed in VASP, given its energies by single points in our DFT code, corrected for its size, and set against HSE06's band edges", "program": "VASP 6.6.1 for the supercells' structures, with our DFT code for their energies, our DFT code for the band edges and the permittivity, and pydefect 0.10.1 for the correction", "known_error": "Twenty donors' levels were 0.15 eV from measured ones on average, but the seven deeper than 0.1 eV were 0.4 off and the worst 1.4; formation energies were 0.5 eV off for Schottky and Frenkel pairs, nearly all in halides, and a like calculation of neutral oxygen vacancies was 0.8 eV off. All those tests but the oxygen vacancies' had VASP's energies for the supercells, and not our DFT code's. The cells weren't relaxed again in our DFT code, which would usually change the energies only slightly. A capture's relaxation and emission peak are more sensitive to that."}, "notes": ["This Ba has its usual valence at a charge of +1, so at −1 the last electrons may be trapped on the host's atoms beside it. Only the nearest neighbours are listed, so longer bonds may be left out. HSE06 often makes so wide a gap too narrow, by a few tenths of an eV or, in the widest, by over 2 eV, so levels may lie further from one edge or both than is given, and one just inside the true gap may be missed. The edges' error also passes into the formation energies of charged states, and of those with a shallow or localised carrier.", "The remaining notes are on the crystal's structure and ground state.", "The gap of a halide in r²SCAN is typically 25 to 35% too narrow, by our tests."], "caution": "Some of these results are doubtful; see the notes after them.", "structure": {"cell": {"a": 9.619, "b": 15.702, "c": 6.342}, "sites": [["Cs", "4g", 0.0914, 0.1155, 0], ["Cs", "4h", 0.1384, 0.7624, 0.5], ["Sb", "4g", 0.0292, 0.3712, 0], ["Sb", "4h", 0.2129, 0.499, 0.5], ["F", "4g", 0.112, 0.7182, 0], ["F", "4h", 0.1627, 0.0966, 0.5], ["F", "8i", 0.1106, 0.2949, 0.2236], ["F", "8i", 0.1237, 0.5857, 0.2442], ["F", "8i", 0.1596, 0.9524, 0.2796]], "relaxed_in": "r²SCAN", "starting_structure": "a measured one from the Crystallography Open Database"}, "values": {"host_band_gap_eV": 5.84, "stable_charges": [1, -1], "transition_levels": [{"charges": "+1/-1", "above_valence_band_eV": 4.33, "below_conduction_band_eV": 1.51}], "formation_energy_with_fermi_level_at_valence_band_top_eV": {"+1": -2.28, "0": 2.28, "-1": 6.37}, "formation_energy_with_fermi_level_in_mid_gap_eV": 0.64, "growth_for_these_energies": {"favours_the_defect": "most", "chemical_potentials_from_elements_at_0_K_eV": {"Ba": -5.85, "Cs": -2.81}, "in_equilibrium_with": ["elemental Sb", "solid Cs₂SbF₅ from the Materials Project", "solid BaSbF₅ from the Materials Project"]}}, "ground_state": {"method": "r²SCAN", "program": "our DFT code", "energy_above_hull_meV_per_atom": 0, "magnetic_order": "none"}, "notes_on_the_results": {"notes": ["Charges from +1 to −1 were calculated, in a supercell of 96 atoms whose images lie 11.5 Å apart. There, at one mean-value k-point, away from Γ, VASP relaxed 13 defect structures with PBEsol, and then, with r²SCAN, the best at each charge that the defect held. A relaxation stops, often at its first step in the second functional, once it is predicted to gain under 4 meV more in the first or 8 meV in the second, and that gain is counted. One that runs out of steps may have up to 50 meV left. The size correction (after Kumagai and Oba) uses a static permittivity of 7.0 to 15.1 by axis. Of two sites it is on the one that is lowest at a charge of +1, by 0.06 eV in PBEsol. Its other charges were started only there, and on another site its levels may differ.", "Aligned by the mean electrostatic potential, HSE06's valence-band top lies 0.54 eV below r²SCAN's, and its conduction-band bottom 0.23 eV above r²SCAN's, whose gap is 5.07 eV with the supercell's settings. These values leave out spin–orbit coupling, which narrows the ground state's gap by 0.06 eV. Unless it is said below, a deep level stays put while those edges move, so its depth changes by that edge's shift.", "The formation energies and levels are from single points in our DFT code with r²SCAN, at the same k-point, on the structures that VASP relaxed: the perfect cell's and the defect's at charges of +1, 0 and −1. The elements' energies are our DFT code's too, as the chemical potentials are. The structures, the spins, the orbitals that decide which states count and the relaxation that follows a capture are VASP's. So are r²SCAN's own gap and band edges above, and the energy by which the perfect crystal traps a carrier, which therefore compares only roughly with the energies here.", "The level (+1/−1) takes more than one electron at once (negative U), and there the charge 0 lies 0.24 eV higher.", "At a charge of +1, it has 11 F at 2.74 to 3.13 Å, where Cs had 12 F at 3.03 to 3.65 Å (of which 1 F is now 3.98 Å away), and lies 0.3 Å off the site. At a charge of −1, it has 10 F at 2.37 to 3.46 Å, where Cs had 12 F at 3.03 to 3.65 Å (of which 2 F are now 3.30 to 3.37 Å away), and lies 0.3 Å off the site, and one F atom has moved 1.6 Å towards the defect's site.", "At a charge of −1 at least one starting structure didn't settle, or rearranged the whole cell, and is left out.", "F₂ is taken as no richer than at 1000 K and 1 bar, and all else is at 0 K. With the Fermi level less than 2.28 eV above the valence-band top its energy is below zero, so it would form until it had pushed the Fermi level back.", "At one or more charges, the potentials at the distant atoms, on which the correction for the supercell's size is aligned, disagree among themselves. So that correction is unusually uncertain there, and the values that it's likeliest to spoil aren't given."]}, "run_times": {"this_property": ["Our DFT code, r²SCAN single point (48 atoms, 12 k-points): 34 s on 4 vCPUs (Intel Xeon).", "Our DFT code, HSE06 single point with band energies (48 atoms, 6 k-points, bands at 3 k-points): 5.5 min on 32 vCPUs (Intel Xeon).", "Our DFT code, r²SCAN single point with band energies (48 atoms, 30 k-points, bands at 4 k-points): 24 s on 16 vCPUs (Intel Xeon).", "Our DFT code, r²SCAN DFPT Γ-point phonons, permittivity and Born charges with their ground state (48 atoms, 12 k-points, further k-points of its own for the field's response): 5.9 min on 16 vCPUs (Intel Xeon).", "pydefect, finite-size charge corrections, 13 runs: 2 to 3 s each on 4 vCPUs, summing to 29 s.", "Our DFT code, r²SCAN single point, 4 runs (96 atoms, 1 k-point): from 45 s to 1.7 min (charged cell) on 4 vCPUs (Intel Xeon), summing to 5.0 min.", "Its runs, timed or not, include those on the perfect crystal, and any on an element, but not those behind its hull of competing phases."]}}